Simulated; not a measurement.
{"formula": "LaCe2Cu2Al7", "space_group": "R-3m", "property": "plasma frequency and Fermi velocity", "method": {"name": "r²SCAN", "program": "The DFT code and BoltzTraP2 26.3.1", "known_error": "In our tests on 28 metals, its plasma frequencies missed the measured ones by 13% in the median and were mostly too high, most of all in the magnets Fe and FeSn, at 1.7 and 2.6 times the measured."}, "notes": ["BoltzTraP2 interpolated the bands from 7702 irreducible k-points. The sums over the Fermi surface are at 300 K, without spin–orbit coupling. The plasma frequency is Drude's, unscreened. All electrons are taken to have one mean free path λ, which isn't calculated. Correlations that make electrons heavier are left out.", "These are the figures of the magnetic order that is given, and can change much with that order.", "Where Ce's 4f states lie at the Fermi level, their correlation can make the real velocity and plasma frequency far lower.", "The remaining notes are on the crystal's structure and ground state.", "r²SCAN leaves the 4f electron of trivalent Ce at the Fermi level, which can make an insulator a metal. A partly filled 4f shell has several states in r²SCAN, and a calculation can end in one that is up to 0.1 eV per atom above the lowest.", "r²SCAN can give a metal moments that are too large, or that the real one lacks, and can choose the wrong order."], "caution": "The crystal's structure or ground state is in some doubt; see the notes after the results.", "values": {"plasma_frequency_eV": 2.14, "rms_fermi_velocity_1e5_m_per_s": 2.22, "resistivity_times_mean_free_path_1e-16_ohm_m2": 28.4, "lowest_plasma_frequency_eV": 2.0, "highest_plasma_frequency_eV": 2.21, "resistivity_times_mean_free_path_along_best_axis_1e-16_ohm_m2": 26.8, "resistivity_times_mean_free_path_along_worst_axis_1e-16_ohm_m2": 32.1}, "structure": {"cell": {"a": 5.591, "c": 25.929}, "sites": [["La", "3a", 0, 0, 0], ["Ce", "6c", 0, 0, 0.143], ["Cu", "6c", 0, 0, 0.3358], ["Al", "3b", 0, 0, 0.5], ["Al", "18h", 0.1637, 0.8363, 0.256]], "relaxed_in": "r²SCAN", "starting_structure": "a calculated one from the Open Quantum Materials Database"}, "ground_state": {"method": "r²SCAN", "program": "dft", "energy_above_hull_meV_per_atom": 0, "magnetic_order": "antiferromagnetic", "kind_of_order_is_decided_in_this_method": false}, "notes_on_the_results": {"notes": ["The plasma frequency is 2.21 eV in the ab plane and 2.00 along c, with a root mean square of 2.14. On their own k-mesh, these sums have 0.69 states per eV and atom at the Fermi level.", "The resistivity times λ is 26.8 × 10⁻¹⁶ Ω m² in the ab plane and 32.1 along c, with a harmonic mean of 28.4.", "The remaining notes are on the crystal's structure and ground state.", "The magnetic order is undecided, since the states that were compared may fill their orbitals differently."]}, "run_times": {"this_property": ["r²SCAN single point with band energies, 37 runs (24 atoms, 200 k-points, spin-polarised): from 97 s (bands at 58 k-points) to 5.2 min (bands at 404 k-points) on 16 vCPUs, summing to 1.9 h.", "BoltzTraP2, band interpolation and Boltzmann transport, 5 runs (24 atoms, 24 bands): from 4 s (121 irreducible k-points) to 62 s (2,822 irreducible k-points) on 4 vCPUs (AMD EPYC), summing to 87 s.", "BoltzTraP2, band interpolation and Boltzmann transport (24 atoms, 24 bands, 7,702 irreducible k-points): 3.1 min on 32 vCPUs (AMD EPYC).", "Together these used 33 vCPU-hours."]}}